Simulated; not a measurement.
{"formula": "Ba2MgPt2Sn3", "space_group": "Cm", "property": "orbital make-up of the electronic states", "method": {"name": "r²SCAN, with Löwdin's projections of the states", "program": "our DFT code", "known_error": "In our tests on 61 crystals, our DFT code and VASP agreed within 0.05 eV on a centre and 1 point on a share nine times in ten, but another choice of orbitals often changes a share by 10 to 60% of itself, and typically moves a centre by 0.1 eV, or by 0.3 for an early metal's d and 0.7 for a metal's p."}, "notes": ["Our DFT code projects the states on free atoms' orbitals, made orthogonal by Löwdin's method, and our own script averages over energy, so counts and shares are approximate.", "A shell's centre is the mean energy of the middle 80% of its filled states, over all its element's atoms, and its marks are the means around their 10% and 90% points. Its count includes its share of the bonds, so a formally empty shell has one too.", "Energies are from the Fermi level, and states are counted down to −12 eV, or −17 for Ba 5p, Sn 5s and Sn 5p. A shell may have gaps between its marks, so its centre is a mean and needn't be a level. Weight in a distant band can pull a mark far out, and the centre too.", "Densities of states are of both spins, and are converged to about 5%, except beside narrow peaks and in dips. Those at the Fermi level are averaged over about 0.1 eV, so beside a steep edge they take in its tail.", "The rest of the states lies in shells that aren't named, such as most elements' outer s, or in no orbital, as between the atoms. Most metals' empty p shells aren't projected on, so their neighbours' counts and shares take in part of that weight.", "The empty d shell of Ba is projected on for the shares, and not for the counts.", "The d shell of Ba is wide enough to take in part of the neighbours' states, so its weight at the Fermi level can be too high.", "These states are calculated without spin–orbit coupling, which would split Ba 5p, Pt 5d and Sn 5p."], "structure": {"cell": {"a": 12.565, "b": 4.465, "c": 7.736, "beta": 90.05}, "sites": [["Ba", "2a", 0, 0, 0], ["Ba", "2a", 0.1053, 0, 0.5029], ["Mg", "2a", 0.3665, 0, 0.3083], ["Pt", "2a", 0.2757, 0, 0.9926], ["Pt", "2a", 0.834, 0, 0.5011], ["Sn", "2a", 0.3922, 0, 0.689], ["Sn", "2a", 0.7174, 0, 0.8039], ["Sn", "2a", 0.7187, 0, 0.1952]], "relaxed_in": "r²SCAN", "starting_structure": "a calculated one from the Open Quantum Materials Database"}, "values": {"filled_shells": {"Ba 5p": {"electrons_per_atom": 6.0, "centre_eV": -13.97, "lower_mark_eV": -14.3, "upper_mark_eV": -13.7}, "Pt 5d": {"electrons_per_atom": 9.2, "centre_eV": -3.36, "lower_mark_eV": -4.6, "upper_mark_eV": -2.0}, "Sn 5s": {"electrons_per_atom": 1.6, "centre_eV": -7.33, "lower_mark_eV": -9.5, "upper_mark_eV": -2.4}, "Sn 5p": {"electrons_per_atom": 3.2, "centre_eV": -2.73, "lower_mark_eV": -6.4, "upper_mark_eV": -0.5}}, "states_at_the_fermi_level_per_eV_per_atom": 0.39, "mean_states_per_eV_per_atom_in_ranges_from_the_fermi_level": {"−1.5 to 0 eV": 0.51, "−0.3 to 0 eV": 0.51, "0 to 0.3 eV": 0.35, "0 to 1.5 eV": 0.37}, "shares_at_the_fermi_level_percent": {"Sn 5p": 37, "Ba 5d": 32, "Pt 5d": 11, "Sn 5s": 4, "the rest": 17}, "states_at_the_fermi_level_per_eV_per_atom_of_its_element": {"Ba 5d": 0.49, "Pt 5d": 0.17, "Sn 5s": 0.037, "Sn 5p": 0.38}}, "ground_state": {"method": "r²SCAN", "program": "our DFT code", "energy_above_hull_meV_per_atom": 44, "magnetic_order": "none"}, "notes_on_the_results": {"notes": ["Within 1.5 eV of the Fermi level the density of states, per eV and atom and averaged over about 0.1 eV, is highest (0.61) at the upper end of that range. Within 1.5 eV of the Fermi level it is lowest (0.33) at +0.80 eV."]}, "run_times": {"this_property": ["Our DFT code, r²SCAN single point with density of states, 2 runs (8 atoms, 405 k-points, 2,304-point k-mesh for the density of states): 1.8 to 1.9 min each on 16 vCPUs (AMD EPYC).", "Of these, the runs added for the analysis of the shells (methods run: r²SCAN) used 28 vCPU-minutes.", "Of these, the runs added for the analysis of the Fermi level (methods run: r²SCAN) used 31 vCPU-minutes.", "A calculation may also rest on runs that weren't added for it."]}}